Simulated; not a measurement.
{"formula": "Au2Bi", "space_group": "Fd-3m", "property": "Seebeck coefficient against doping and temperature", "of": {"carriers": "holes"}, "method": {"name": "Boltzmann equation at a constant relaxation time, on r²SCAN's bands with spin–orbit coupling", "program": "The DFT code and BoltzTraP2 26.3.1", "known_error": "In our tests on six undoped semimetals at 300 K, it had the wrong sign in four, and missed the measured coefficients by 9 to 177 μV/K. In later tests with the DFT code on ScAs and WSi₂, whose bands overlap by over 1 eV, it had the right signs, and missed their small coefficients by up to 7 μV/K. Our only test on a doped crystal whose bands overlap by over 0.1 eV in r²SCAN was Cu₃SbSe₄, which is really a semiconductor, and there it missed measured coefficients by up to 340 μV/K."}, "notes": ["Each mass is that of one parabolic band with as many holes and the same conductivity or Seebeck coefficient. Those are of the holes alone, and count the undoped crystal's own among them.", "While one sign of carrier conducts, the coefficient depends on how the relaxation time changes with energy, and not on its length. The second set of values has scattering in proportion to the density of states, which in doped crystals missed measurements by more, nearly always falling short, and sometimes had the wrong sign. Among undoped semimetals it had the measured sign in CoSi, NbP, NbAs, TaAs and ScAs, but on r²SCAN's bands not in Fe₂VAl.", "Doping only moves the Fermi level in the static crystal's bands, which is crude at 10²¹ per cm³. Phonon drag and polarons are left out, and whether the crystal can be so doped or so heated isn't calculated."], "caution": "Some of these results are doubtful; see the notes after them.", "values": {"net_doping_per_cm3": [1e+18, 1e+19, 1e+20, 1e+21], "seebeck_coefficient_microvolt_per_K": {"300 K": [0, 0, 0, 1], "600 K": [-1, -1, -1, 0], "900 K": [-4, -4, -3, -2]}, "seebeck_coefficient_with_scattering_by_density_of_states_microvolt_per_K": {"300 K": [-3, -3, -4, -8], "600 K": [-7, -8, -8, -14], "900 K": [-12, -12, -12, -19]}, "conductivity_over_relaxation_time_1e18_per_ohm_m_s": {"300 K": [330, 330, 330, 330], "600 K": [330, 330, 330, 330], "900 K": [340, 340, 340, 330]}, "undoped_seebeck_coefficient_microvolt_per_K": {"300 K": 0, "600 K": -1, "900 K": -4}, "undoped_seebeck_coefficient_with_scattering_by_density_of_states_microvolt_per_K": {"300 K": -3, "600 K": -7, "900 K": -12}, "undoped_conductivity_over_relaxation_time_1e18_per_ohm_m_s": {"300 K": 330, "600 K": 330, "900 K": 340}, "undoped_carriers_of_each_sign_per_cm3": {"300 K": 1.7e+21, "600 K": 1.7e+21, "900 K": 1.8e+21}, "fermi_level_below_the_valence_band_top_eV": {"300 K": [1.03, 1.03, 1.04, 1.12], "600 K": [1.03, 1.03, 1.04, 1.12], "900 K": [1.03, 1.03, 1.04, 1.11]}, "conductivity_mass_in_electron_masses": {"300 K": [0.26, 0.26, 0.27, 0.3], "600 K": [0.27, 0.27, 0.27, 0.31], "900 K": [0.28, 0.28, 0.29, 0.33]}, "seebeck_mass_in_electron_masses": {"300 K": [0.7, 0.7, 0.7, 0.69], "600 K": [0.68, 0.68, 0.68, 0.68], "900 K": [0.67, 0.67, 0.67, 0.66]}, "highest_power_factor_over_relaxation_time_1e10_W_per_m_K2_s": {"300 K": 0.018, "600 K": 0.004}, "doping_at_that_power_factor_per_cm3": {"300 K": 1e+21, "600 K": 1e+21}, "seebeck_coefficient_at_that_power_factor_microvolt_per_K": {"300 K": 1, "600 K": 0}, "overlap_of_these_bands_eV": 1.53}, "structure": {"origin_choice": 2, "cell": {"a": 8.026}, "sites": [["Au", "16c", 0, 0, 0], ["Bi", "8b", 0.375, 0.375, 0.375]], "relaxed_in": "r²SCAN", "starting_structure": "a measured one from the Crystallography Open Database"}, "ground_state": {"method": "r²SCAN", "program": "dft", "energy_above_hull_meV_per_atom": 27, "magnetic_order": "none"}, "notes_on_the_results": {"notes": ["The undoped crystal's own electrons and holes change the coefficient by 10 μV/K or more up to 10²¹ per cm³ at 300 K, up to 10²¹ at 600 K and up to 10²¹ at 900 K, and the second set's often at heavier doping and lower temperature too. Those values, of which some even have their sign reversed, hang on the overlap, and on giving electrons and holes the same relaxation time. r²SCAN can close a real gap.", "The bands have an overlap of 1.53 eV, against an overlap of 1.87 eV without spin–orbit coupling. A narrow gap or an overlap can change much with the method, and these results with it.", "Within 0.3 eV of their top, the valence bands have maxima at X (3 valleys). Valleys with a barrier of under 15 meV between them count as one.", "BoltzTraP2 interpolated the bands from 615 k-points that symmetry leaves distinct, and misses further points in and around the overlap by about 2 meV.", "If the real crystal has a gap, even HSE06 may leave it too narrow or closed, since the structure was relaxed without one, which can move the bonds that set it.", "The undoped values hang on the overlap, and the coefficient above all on the assumption that electrons and holes have the same relaxation time.", "The highest power factor is sought among the dopings of 10¹⁷ to 10²¹ per cm³ that give the coefficient the carriers' own sign, and leave the Fermi level within 0.5 eV of the overlap. At 300 and 600 K it is still rising at one of those limits. At 900 K there is no such doping. At 300 and 600 K its coefficient is under 100 μV/K in size, so the carriers' own conduction of heat would leave a poor thermoelectric."]}, "run_times": {"this_property": ["r²SCAN+SOC single point with band energies, 4 runs (6 atoms, 432 k-points): from 8 s (bands at 20 k-points) to 29 s (bands at 259 k-points) on 16 vCPUs (AMD EPYC), summing to 79 s.", "BoltzTraP2, band interpolation and Boltzmann transport (6 atoms, 8 bands, 615 irreducible k-points): 17 s on 4 vCPUs (AMD EPYC).", "BoltzTraP2, band interpolation and search for valleys (6 atoms, 8 bands, 615 irreducible k-points): 16 s on 4 vCPUs (AMD EPYC).", "Together these used 23 vCPU-minutes."]}}